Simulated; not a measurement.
{"formula": "Rb3CoRh2Se6", "space_group": "C2/m", "property": "effective masses", "method": {"name": "r²SCAN without spin–orbit coupling or phonons, as the bare bands' conductivity masses, averaged over each edge's carriers at 300 K", "program": "The DFT code and BoltzTraP2 26.3.1", "known_error": "We have no test on the edges of a gap that may lie between d levels, whose masses depend strongly on the functional."}, "notes": ["A carrier's mass is the harmonic mean over directions.", "The distance to the next band is the least at one k-point, among the states within 0.1 eV of the edge.", "Coordinates of k are in the reciprocal axes of the conventional cell."], "caution": "Some of these results are doubtful; see the notes after them.", "values": {"electron_mass_mₑ": 0.41, "electron_masses_by_direction_mₑ": {"along a": 0.34, "along b": 0.34, "normal to the ab plane": 0.7}, "electron_density_of_states_mass_mₑ": 1.4, "effective_density_of_conduction_states_at_300_K_per_cm3": 4e+19, "conduction_bottom_at": "near k = (0.49, 0, −0.43)", "distance_to_the_next_conduction_band_eV": 0.22, "hole_mass_mₑ": 1.5, "hole_masses_by_direction_mₑ": {"along b": 1.2, "along a": 1.2, "normal to the ab plane": 3.0}, "hole_density_of_states_mass_mₑ": 6.1, "effective_density_of_valence_states_at_300_K_per_cm3": 3.8e+20, "valence_top_at": "near k = (0.12, 0.38, 0.4)", "distance_to_the_next_valence_band_eV": 0.14}, "structure": {"cell": {"a": 6.618, "b": 11.461, "c": 7.769, "beta": 106.5}, "sites": [["Rb", "2a", 0, 0, 0], ["Rb", "4g", 0, 0.3299, 0], ["Co", "2d", 0, 0.5, 0.5], ["Rh", "4h", 0, 0.1666, 0.5], ["Se", "4i", 0.2288, 0, 0.6615], ["Se", "8j", 0.216, 0.3375, 0.6603]], "relaxed_in": "r²SCAN", "starting_structure": "a calculated one from the Alexandria database"}, "ground_state": {"method": "r²SCAN", "program": "dft", "energy_above_hull_meV_per_atom": 47, "magnetic_order": "none"}, "notes_on_the_results": {"notes": ["The conduction band comes within 0.02 eV of its bottom at a point near k = (0.25, 0.74, 0.18) too.", "The valence band comes within 0.02 eV of its top at a point near k = (0.25, 0, −0.47) too.", "HSE06 puts the conduction bottom near k = (0.25, 0.74, 0.18), so the electrons' masses may differ from these.", "HSE06 puts the valence top at Γ, so the holes' masses may differ from these.", "The gap of these bands, 1.04 eV, is well under HSE06's with spin–orbit coupling, 1.75, but HSE06 can overstate the gaps of such compounds, so either may be the nearer.", "The remaining notes are on the crystal's structure and ground state.", "At its size, the gap in r²SCAN is typically 20 to 40% too narrow, by our tests, and can be under half the real one."]}, "run_times": {"this_property": ["r²SCAN single point with band energies, 6 runs (12 atoms, 32 k-points): from 16 s (bands at 63 k-points) to 42 s (bands at 320 k-points) on 16 vCPUs (Intel Xeon), summing to 3.0 min.", "r²SCAN single point with band energies (12 atoms, 32 k-points, bands at 2 k-points): 14 s on 4 vCPUs (Intel Xeon).", "BoltzTraP2, band interpolation and Boltzmann transport (12 atoms, 7 bands, 774 irreducible k-points): 27 s on 4 vCPUs (AMD EPYC).", "Together these used 51 vCPU-minutes."]}}